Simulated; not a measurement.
{"formula": "RbLaSnS4", "space_group": "P2_1/m", "property": "spin–orbit splittings at the band edges", "method": {"name": "r²SCAN with spin–orbit coupling", "program": "dft", "known_error": "In our tests on 11 semiconductors with no atom heavier than tellurium, r²SCAN's split-off energies were typically 5% under the measured ones (in Carrier and Wei, arXiv:cond-mat/0403409), while its gaps are usually too narrow, and its spin splittings have had only one test against measurement (Sakano et al., arXiv:1205.3005)."}, "notes": ["The bands, and so the gap, were made self-consistent with spin–orbit coupling, with no atom moved.", "The crystal has an inversion, which with time reversal keeps every level twofold, so no band's spins are split.", "Coordinates of k are in the reciprocal axes of the conventional cell.", "The remaining notes are on the crystal's structure and ground state.", "The gap in r²SCAN+rVV10 is typically 20 to 30% too narrow, by our tests."], "values": {"r²SCAN_gap_without_the_coupling_eV": 2.52, "r²SCAN_gap_with_the_coupling_eV": 2.52, "valence_top_at": "Γ", "conduction_bottom_at": "zone-boundary point k = (0.5, 0, 0)", "valence_spin_splitting_meV": 0, "valence_spin_splitting_coefficient_α_eV_Å": 0, "conduction_spin_splitting_meV": 0, "conduction_spin_splitting_coefficient_α_eV_Å": 0}, "structure": {"cell": {"a": 6.898, "b": 6.849, "c": 9.022, "beta": 107.89}, "sites": [["Rb", "2e", 0.2413, 0.25, 0.4402], ["La", "2e", 0.2705, 0.25, 0.9446], ["Sn", "2e", 0.7255, 0.25, 0.8203], ["S", "2e", 0.9292, 0.25, 0.6535], ["S", "2e", 0.9393, 0.25, 0.0843], ["S", "4f", 0.488, 0.5134, 0.7861]], "relaxed_in": "r²SCAN+rVV10", "starting_structure": "a calculated one from the Alexandria database"}, "ground_state": {"method": "r²SCAN+rVV10", "program": "dft", "energy_above_hull_meV_per_atom": 31, "magnetic_order": "none"}, "notes_on_the_results": {"notes": ["Without the coupling, neither edge is a threefold level that lies clear of the other bands, so no split-off energy is given."]}, "run_times": {"this_property": ["r²SCAN single point, 2 runs (14 atoms): 14 s (24 k-points) and 28 s (96 k-points) on 4 vCPUs (Intel Xeon).", "r²SCAN single point with band energies (14 atoms, 24 k-points, bands at 76 k-points): 14 s on 16 vCPUs (Intel Xeon).", "r²SCAN single point with band energies, 2 runs (14 atoms, 24 k-points): 24 s (bands at 23 k-points) and 24 s (bands at 22 k-points) on 4 vCPUs (Intel Xeon).", "r²SCAN+SOC single point with band energies (14 atoms, 24 k-points, with a search for the band edges over many further k-points): 16 s on 16 vCPUs (AMD EPYC).", "Together these used 14 vCPU-minutes."]}}